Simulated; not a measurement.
{"formula": "K2AgSnCl8", "space_group": "P-1", "property": "Bader charges", "method": {"name": "r²SCAN+rVV10, with Bader's analysis of the density", "program": "our DFT code", "known_error": "In our tests on over 100 crystals, our DFT code's and VASP's mean charges of an element differed by 0.01 e in the median, and by about 0.3 e at most, in perchlorates, where our DFT code's match a calculation with all the electrons."}, "notes": ["Sites are numbered by element in the order of the structure's list, and are given only where an element's atoms differ by 0.05 e or more.", "A Bader charge is not an oxidation state: in a salt it's usually smaller, and in an alloy it also counts how the atoms share the space.", "Our own script averages the atoms' charges, and gives any maximum of the density on a bond between two like atoms of a non-metal or metalloid to those atoms.", "The values leave out spin–orbit coupling.", "The remaining notes are on the crystal's structure and ground state.", "Without a U, the gap in r²SCAN+rVV10 of a compound with moments on an open d shell can be several times too narrow.", "r²SCAN+rVV10 can choose the wrong magnetic order, or give one to a crystal that really has none."], "caution": "The crystal's structure or ground state is in some doubt; see the notes after the results.", "structure": {"cell": {"a": 6.52, "b": 7.212, "c": 7.966, "alpha": 77.68, "beta": 76.35, "gamma": 71.51}, "sites": [["K", "2i", 0.4041, 0.3642, 0.2873], ["Ag", "1a", 0, 0, 0], ["Sn", "1b", 0, 0, 0.5], ["Cl", "2i", 0.2514, 0.0163, 0.2091], ["Cl", "2i", 0.1733, 0.6479, 0.5642], ["Cl", "2i", 0.2527, 0.0769, 0.6387], ["Cl", "2i", 0.1851, 0.6579, 1.0073]], "relaxed_in": "r²SCAN+rVV10", "starting_structure": "a calculated one from the Alexandria database"}, "values": {"mean_charges_e": {"K": 0.87, "Ag": 0.86, "Sn": 2.13, "Cl": -0.59}, "charges_of_unlike_sites_e": {"Cl1": -0.56, "Cl2": -0.63, "Cl3": -0.61, "Cl4": -0.57}, "mean_basin_volumes_Å3": {"K": 20.9, "Ag": 18.2, "Sn": 12.5, "Cl": 31.7}}, "ground_state": {"method": "r²SCAN+rVV10", "program": "our DFT code", "energy_above_hull_meV_per_atom": 68, "magnetic_order": "antiferromagnetic"}, "notes_on_the_results": {"notes": ["The basins leave out 4% of the cell, where the density is under 0.001 electrons per bohr³.", "The remaining notes are on the crystal's structure and ground state.", "The crystal's relaxation moved far from the starting structure."]}, "run_times": {"this_property": ["Our DFT code, r²SCAN+rVV10 single point with Bader charges (24 atoms, 60 k-points, spin-polarised): 80 s on 16 vCPUs (AMD EPYC)."]}}